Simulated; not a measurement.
{"formula": "GdYAl6", "space_group": "P-6m2", "property": "magnetic ground state among collinear orders", "method": {"name": "r²SCAN", "program": "dft", "known_error": "On compounds whose moments are Gd's in our tests, it told rightly whether a magnet has a net moment or is an antiferromagnet in 74 of 88, and gave a net moment to 14 of the 68 antiferromagnets. Its competing phases and elements may have used any of our builds. Put on one zero, their energies agreed within 0.13 meV per atom in nine of ten, but about one magnetic run in fifty ended in another state."}, "notes": ["The moments are spins alone, and a site's is that within a sphere whose radius is about 0.4 of its atom's shortest bond.", "r²SCAN can choose the wrong magnetic order in a metal."], "caution": "Some of these results are doubtful; see the notes after them.", "structure": {"cell": {"a": 6.317, "c": 4.576}, "sites": [["Gd", "1a", 0, 0, 0], ["Y", "1d", "1/3", "2/3", 0.5], ["Al", "3j", 0.5222, 0.4778, 0], ["Al", "3k", 0.8109, 0.1891, 0.5]], "relaxed_in": "r²SCAN", "starting_structure": "a calculated one from the Open Quantum Materials Database"}, "values": {"magnetic_order": "antiferromagnetic", "kind_of_order_is_decided_in_this_method": true, "net_moment_μB_per_formula_unit": 0.0, "site_moments_μB": {"Gd": [7.16, -7.16]}, "list_of_orders": [{"order": "the ground state's order (spins opposed in all of the Gd–Gd pairs at 4.57 Å and 2/3 at 6.31 Å)", "energy_meV_per_magnetic_atom": -16.0}, {"order": "spins opposed in all of the Gd–Gd pairs at 4.57 Å and none at 6.31 Å", "energy_meV_per_magnetic_atom": -6.7}, {"order": "spins opposed in none of the Gd–Gd pairs at 4.57 Å and 2/3 at 6.31 Å", "energy_meV_per_magnetic_atom": -4.2}, {"order": "parallel spins", "energy_meV_per_magnetic_atom": 0}]}, "ground_state": {"method": "r²SCAN", "program": "dft", "energy_above_hull_meV_per_atom": 0}, "notes_on_the_results": {"notes": ["By their coarse meshes of k-points, the list's energies can be several meV off.", "Spins are opposed in all of the Gd–Gd pairs at 4.58 Å and in 2/3 at 6.32 Å. The spins form alternating (101) layers, 3.5 Å apart.", "This is the lowest state found from four collinear starts. The list's distances and energies, per Gd, are from rougher runs with fewer k-points, on the structure relaxed from parallel spins. With the two compared states relaxed and with the full k-points, this state lies 15.5 meV per Gd below parallel spins."]}}